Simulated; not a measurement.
{"material": "CuPd(110) on Si-ended La₂SiO₅(010) (X1 oxyorthosilicate structure)", "family": "metal films on oxides and halides", "design": {"metal": "CuPd(110)", "substrate": "La2SiO5(010):Si"}, "interface": "CuPd(110) on Si-ended La₂SiO₅(010) (X1 oxyorthosilicate structure)", "metal_structure": "caesium chloride", "model": "A clean film on a clean face, at 0 K. It is strained to a common cell with at least six of its atoms to a layer, and never to a smaller one or a multiple of that, even where the two lattices match, so it usually meets the face at many different sites. The work of adhesion is the work to part them, or twice the metal's surface energy if that is less. The contact angle follows from it by the Young–Dupré equation.", "method": "r²SCAN+rVV10 with PAW at 450 eV, in the DFT code. The learned potential PET-MAD searched for the face's reconstruction and the film's placing, and DFT relaxed the lowest that it found, with the ceramic's lower half held and the film's outer layers rigid. There is no dipole correction. Each material's crystal and surface energy, and an insulator's band edges, were calculated once beforehand, and aren't among this design's timed runs.", "check_against_measurements": {"summary": "The work of adhesion was compared with published wetting, mostly read at second hand (Harding 1970, Ogino 1973, Li 1992, Gladkikh 2015, and others). Nearly all is of liquid drops, whose works were divided by 0.78, the median ratio of the liquids' measured tensions to the calculated surface energies. On 46 pairs, changes were 0.73 J/m² off, against 0.84 for predicting none, but changes of substrate alone were no better than predicting none, and Fe, Co and Ni on silica came out about 1 J/m² too low. So the least change is supported only for a change of metal. A single contact angle, fitted to all pairs, does better, at 0.60. Pairs that reacted in the laboratory were left out, though some are allowed here, such as Ti on MgO. The angle was not scored, and the height and the barrier are unchecked. Three pairs that were found later, on Y₂O₃ and BaTiO₃, were missed by 0.4 to 0.6 J/m², and leave those figures nearly as they are. Only 16 of the listed crystals were compared, so the rest are unchecked, as are films of Sb, Bi and compounds.", "properties": {"work of adhesion": {"bar": "missed, with an error in a change of 0.73 J/m² where at most 0.45 was allowed, and 73% of signs right where 80% were needed", "least_change_taken_as_resolved": "0.8 J/m²"}}, "failed": {"a work of adhesion's change between two substrates": "an error in a change of 0.68 J/m², against a bar of 0.45 and 0.60 for predicting no change"}}, "warnings": ["This face's ending names its highest atoms, or an ionic crystal's highest cation, which needn't make up its whole outer plane.", "The film is perfectly ordered, and none of its elements is let gather at a face. Its contact angle is only formal."], "work_of_adhesion_J_per_m2": 1.0, "work_to_part_J_per_m2": 1.0, "work_to_part_before_sides_relax_J_per_m2": 1.26, "work_to_part_by_PET_MAD_J_per_m2": 0.64, "given_back_as_sides_relax_J_per_m2": {"film": 0.06, "ceramic": 0.19}, "contact_angle_degrees": 119, "metal_surface_energy_J_per_m2": 1.95, "ceramic_surface_energy_mean_of_both_faces_J_per_m2": 1.41, "first_layer_above_highest_ceramic_atom_angstrom": 1.78, "first_layer_to_nearest_ceramic_atom": {"Cu–La": {"least_angstrom": 3.33, "mean_angstrom": 3.77, "film_atoms": 5, "film_atoms_near_the_least": 2, "near_means_within_angstrom": 0.35}, "Cu–O": {"least_angstrom": 1.98, "mean_angstrom": 2.5, "film_atoms": 5, "film_atoms_near_the_least": 3, "near_means_within_angstrom": 0.35}, "Cu–Si": {"least_angstrom": 2.93, "mean_angstrom": 3.54, "film_atoms": 5, "film_atoms_near_the_least": 3, "near_means_within_angstrom": 0.35}, "Pd–La": {"least_angstrom": 2.89, "mean_angstrom": 3.57, "film_atoms": 5, "film_atoms_near_the_least": 2, "near_means_within_angstrom": 0.35}, "Pd–O": {"least_angstrom": 2.41, "mean_angstrom": 2.87, "film_atoms": 5, "film_atoms_near_the_least": 2, "near_means_within_angstrom": 0.35}, "Pd–Si": {"least_angstrom": 3.2, "mean_angstrom": 3.92, "film_atoms": 5, "film_atoms_near_the_least": 1, "near_means_within_angstrom": 0.35}}, "in_the_top_angstrom_of_a_cell_of_the_bare_face": "4 O and 1 Si", "area_angstrom2": 61.9, "film_principal_strains": [0.0455, -0.0479], "angle_as_laid_between_film_shortest_in_plane_bond_and_face_shortest_repeat_degrees": 20.1, "k_mesh": [4, 3, 1], "electron_barrier_with_HSE06_edges_eV": 2.58, "ceramic_HSE06_gap_on_its_mesh_eV": 6.28, "barrier_range_over_the_middle_atoms_eV": 0.95, "barrier_definition": "The bulk's HSE06 conduction edge, lined up on the electrostatic potential at the slab's middle atoms, less the slab's r²SCAN+rVV10 Fermi level. The range is the span of those atoms' line-ups. That span is between single sites of a thin, relaxed slab, and isn't the mean's error. In 173 test designs the innermost atoms alone moved the mean by at most about 0.25 eV.", "bulk_HSE06_and_r2SCAN_edges_seconds_on_16_CPUs": 377, "crystals": ["La₂SiO₅ is indexed in P21/c, with a = 9.288 Å, b = 7.463 Å, c = 7.031 Å, β = 108.5°, as DFT relaxed it. It started from the Materials Project's entry mp-5152, which PET-MAD relaxed first.", "CuPd is indexed in Pm-3m, with a = 2.966 Å, as DFT relaxed it. It started from the Crystallography Open Database's entry 9008813, which PET-MAD relaxed first."], "structure_relaxed_by_PET_MAD": {"cell_angstrom": [[7.031, 0.0, 0.0], [-2.953, 8.806, 0.0], [0.0, 0.0, 33.423]], "elements": ["La", "O", "O", "La", "O", "O", "La", "O", "O", "La", "Si", "O", "O", "O", "O", "Si", "La", "O", "O", "La", "O", "O", "La", "O", "O", "La", "Si", "O", "O", "O", "O", "Si", "La", "O", "O", "La", "O", "O", "La", "O", "O", "La", "Si", "O", "O", "O", "O", "Si", "La", "O", "O", "La", "O", "O", "La", "O", "O", "La", "Si", "O", "O", "O", "O", "Si", "Pd", "Pd", "Pd", "Pd", "Pd", "Cu", "Cu", "Cu", "Cu", "Cu", "Pd", "Pd", "Pd", "Pd", "Pd", "Cu", "Cu", "Cu", "Cu", "Cu", "Pd", "Pd", "Pd", "Pd", "Pd", "Cu", "Cu", "Cu", "Cu", "Cu", "Pd", "Pd", "Pd", "Pd", "Pd", "Cu", "Cu", "Cu", "Cu", "Cu"], "positions_angstrom": [[0.23, 4.058, 5.5], [2.552, 3.244, 5.532], [-1.67, 5.214, 5.526], [2.354, 1.111, 5.811], [1.194, 8.275, 6.487], [0.144, 1.628, 5.527], [5.957, 1.136, 7.429], [1.504, 5.578, 7.096], [-0.82, 3.433, 7.473], [3.935, 4.529, 7.015], [1.456, 7.134, 7.601], [3.751, 1.999, 7.805], [1.385, 1.006, 8.055], [2.86, 7.541, 8.376], [0.318, 7.122, 8.813], [2.566, 1.809, 8.922], [0.106, 4.657, 9.191], [4.874, 5.478, 9.228], [2.184, 3.332, 9.354], [-1.948, 7.829, 9.542], [6.316, 0.836, 10.131], [2.873, 0.88, 10.206], [1.556, 7.848, 10.911], [-1.085, 3.371, 11.02], [1.389, 5.478, 11.103], [3.622, 4.504, 10.999], [6.129, 1.794, 11.424], [3.756, 7.014, 11.508], [-0.803, 7.628, 11.762], [4.873, 1.211, 12.289], [0.327, 1.808, 12.521], [-2.058, 7.032, 12.609], [0.484, 4.362, 12.997], [2.735, 3.412, 12.989], [5.166, 5.486, 13.066], [2.552, 1.02, 13.07], [1.067, 7.906, 13.941], [-2.363, 7.984, 13.863], [6.082, 1.17, 14.714], [1.864, 5.511, 14.869], [-0.756, 3.528, 14.767], [3.99, 4.186, 14.887], [1.499, 7.067, 15.243], [3.85, 1.728, 15.365], [1.393, 1.236, 15.274], [2.684, 7.854, 16.065], [0.319, 6.898, 16.382], [2.526, 1.708, 16.321], [0.336, 4.471, 16.938], [4.924, 5.213, 16.853], [2.482, 3.198, 16.938], [-1.946, 7.449, 16.206], [-0.519, 2.072, 17.149], [2.432, 0.565, 17.507], [1.85, 7.854, 18.603], [-0.61, 3.794, 19.12], [2.036, 5.618, 18.392], [3.803, 4.31, 18.835], [-0.642, 2.201, 18.75], [4.393, 8.009, 18.385], [-0.329, 8.297, 19.758], [5.011, 1.552, 19.299], [0.785, 1.57, 19.387], [1.494, 0.193, 18.871], [9.084, 8.123, 21.655], [4.229, 9.934, 21.669], [1.594, 13.458, 21.626], [6.425, 11.759, 21.616], [6.794, 6.412, 21.614], [4.383, 7.225, 21.522], [6.695, 9.052, 21.585], [4.012, 12.647, 21.25], [1.779, 10.741, 21.331], [6.258, 14.358, 21.438], [3.172, 6.51, 23.681], [5.407, 8.286, 23.684], [2.822, 11.806, 23.558], [7.659, 10.069, 23.644], [5.006, 13.549, 23.572], [3.012, 9.213, 23.74], [5.229, 10.954, 23.741], [2.629, 14.486, 23.727], [7.423, 12.71, 23.741], [7.79, 7.43, 23.734], [9.15, 8.014, 25.825], [4.341, 9.775, 25.825], [1.754, 13.297, 25.825], [6.563, 11.536, 25.825], [6.928, 6.252, 25.825], [4.524, 7.133, 25.825], [6.746, 8.894, 25.825], [4.158, 12.417, 25.825], [1.936, 10.655, 25.825], [6.38, 14.178, 25.825], [3.413, 6.252, 27.922], [5.635, 8.014, 27.922], [3.047, 11.536, 27.922], [7.857, 9.775, 27.922], [5.269, 13.297, 27.922], [3.23, 8.894, 27.923], [5.452, 10.655, 27.923], [2.865, 14.178, 27.923], [7.674, 12.416, 27.923], [8.039, 7.133, 27.923]]}, "structure_relaxed_by_DFT": {"cell_angstrom": [[7.031, 0.0, 0.0], [-2.953, 8.806, 0.0], [0.0, 0.0, 33.423]], "elements": ["La", "O", "O", "La", "O", "O", "La", "O", "O", "La", "Si", "O", "O", "O", "O", "Si", "La", "O", "O", "La", "O", "O", "La", "O", "O", "La", "Si", "O", "O", "O", "O", "Si", "La", "O", "O", "La", "O", "O", "La", "O", "O", "La", "Si", "O", "O", "O", "O", "Si", "La", "O", "O", "La", "O", "O", "La", "O", "O", "La", "Si", "O", "O", "O", "O", "Si", "Pd", "Pd", "Pd", "Pd", "Pd", "Cu", "Cu", "Cu", "Cu", "Cu", "Pd", "Pd", "Pd", "Pd", "Pd", "Cu", "Cu", "Cu", "Cu", "Cu", "Pd", "Pd", "Pd", "Pd", "Pd", "Cu", "Cu", "Cu", "Cu", "Cu", "Pd", "Pd", "Pd", "Pd", "Pd", "Cu", "Cu", "Cu", "Cu", "Cu"], "positions_angstrom": [[0.23, 4.058, 5.5], [2.552, 3.244, 5.532], [-1.67, 5.214, 5.526], [2.354, 1.111, 5.811], [1.194, 8.275, 6.487], [0.144, 1.628, 5.527], [5.957, 1.136, 7.429], [1.504, 5.578, 7.096], [-0.82, 3.433, 7.473], [3.935, 4.529, 7.015], [1.456, 7.134, 7.601], [3.751, 1.999, 7.805], [1.385, 1.006, 8.055], [2.86, 7.541, 8.376], [0.318, 7.122, 8.813], [2.566, 1.809, 8.922], [0.106, 4.657, 9.191], [4.874, 5.478, 9.228], [2.184, 3.332, 9.354], [-1.948, 7.829, 9.542], [6.316, 0.836, 10.131], [2.873, 0.88, 10.206], [1.556, 7.848, 10.911], [-1.085, 3.371, 11.02], [1.389, 5.478, 11.103], [3.622, 4.504, 10.999], [6.129, 1.794, 11.424], [3.756, 7.014, 11.508], [-0.803, 7.628, 11.762], [4.873, 1.211, 12.289], [0.327, 1.808, 12.521], [-2.058, 7.032, 12.609], [0.477, 4.356, 12.983], [2.738, 3.417, 12.978], [5.165, 5.488, 13.08], [2.547, 1.02, 13.068], [1.077, 7.91, 13.91], [-2.345, 7.997, 13.863], [6.075, 1.172, 14.692], [1.852, 5.499, 14.848], [-0.754, 3.544, 14.78], [3.985, 4.19, 14.883], [1.499, 7.062, 15.208], [3.843, 1.736, 15.356], [1.384, 1.239, 15.281], [2.689, 7.848, 16.031], [0.326, 6.906, 16.358], [2.523, 1.718, 16.317], [0.317, 4.475, 16.932], [4.936, 5.24, 16.838], [2.473, 3.208, 16.939], [-1.929, 7.474, 16.188], [-0.556, 2.056, 17.136], [2.454, 0.569, 17.506], [1.814, 7.9, 18.519], [-0.635, 3.786, 19.104], [2.025, 5.645, 18.381], [3.813, 4.375, 18.814], [-0.653, 2.192, 18.737], [4.384, 8.028, 18.367], [-0.332, 8.297, 19.736], [5.034, 1.503, 19.32], [0.791, 1.588, 19.362], [1.49, 0.204, 18.859], [9.074, 8.117, 21.624], [4.231, 9.916, 21.641], [1.579, 13.457, 21.595], [6.413, 11.747, 21.598], [6.769, 6.413, 21.557], [4.367, 7.22, 21.536], [6.706, 9.063, 21.558], [4.003, 12.642, 21.271], [1.772, 10.73, 21.335], [6.232, 14.354, 21.455], [3.181, 6.481, 23.657], [5.42, 8.272, 23.648], [2.819, 11.785, 23.527], [7.662, 10.04, 23.623], [5.011, 13.528, 23.551], [3.02, 9.19, 23.71], [5.225, 10.935, 23.716], [2.644, 14.475, 23.689], [7.424, 12.686, 23.706], [7.795, 7.393, 23.692], [9.154, 8.006, 25.783], [4.344, 9.767, 25.783], [1.757, 13.29, 25.783], [6.566, 11.529, 25.783], [6.932, 6.245, 25.783], [4.527, 7.126, 25.783], [6.749, 8.887, 25.783], [4.161, 12.409, 25.783], [1.939, 10.648, 25.783], [6.383, 14.17, 25.783], [3.416, 6.245, 27.88], [5.638, 8.006, 27.88], [3.05, 11.529, 27.88], [7.86, 9.767, 27.88], [5.272, 13.29, 27.88], [3.233, 8.887, 27.88], [5.455, 10.648, 27.88], [2.868, 14.17, 27.88], [7.677, 12.409, 27.88], [8.042, 7.126, 27.88]]}, "run_times": ["search of a film's placings with PET-MAD (104 atoms): 135 s on 16 vCPUs (AMD EPYC).", "r²SCAN+rVV10 relaxation of a slab, 5 runs (40 to 104 atoms): 51 to 283 s each on 16 vCPUs (AMD EPYC, Intel Xeon).", "r²SCAN+rVV10 levels of a slab (104 atoms): 96 s on 16 vCPUs (AMD EPYC)."]}